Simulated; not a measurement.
{"formula": "IrSbAs", "space_group": "P2_1/c", "property": "point defect", "of": {"defect": "Si on As's site"}, "method": {"name": "r²SCAN supercell at one k-point, searched from several starting structures in PBEsol, corrected for its size, and set against HSE06's band edges", "program": "VASP 6.6.1, with our DFT code for the band edges and the permittivity, and pydefect 0.10.1 for the correction", "known_error": "Twenty-four acceptors' levels were 0.26 eV from measured ones on average, and mostly too deep; formation energies were 0.5 eV off for Schottky and Frenkel pairs, nearly all in halides, and a like calculation of neutral oxygen vacancies was 0.8 eV off."}, "notes": ["Charges from +1 to −1 were calculated, in a supercell of 48 atoms whose images lie 9.5 Å apart. There, at one mean-value k-point, away from Γ, VASP relaxed eight defect structures with PBEsol, and then, with r²SCAN, the best at each charge that the defect held. A relaxation stops, often at its first step in the second functional, once it is predicted to gain under 4 meV more in the first or 8 meV in the second, and that gain is counted. One that runs out of steps may have up to 50 meV left. The size correction (after Kumagai and Oba) uses a static permittivity of 26 to 28 by axis.", "This method can miss carriers that trap themselves on low-spin Co in its oxides, so it may miss one on Ir here, and a shallow level may in truth be deep.", "Only the nearest neighbours are listed, so longer bonds may be left out."], "caution": "The crystal's structure or ground state is in some doubt; see the notes after the results.", "values": {"host_band_gap_eV": 1.27, "stable_charges": [0, -1], "transition_levels": [{"charges": "0/-1", "above_valence_band_eV": 0.01, "below_conduction_band_eV": 1.27, "kind": "shallow acceptor"}], "formation_energy_with_fermi_level_at_valence_band_top_eV": {"0": 0.93, "-1": 0.93}, "formation_energy_with_fermi_level_in_mid_gap_eV": 0.3, "growth_for_these_energies": {"favours_the_defect": "most", "chemical_potentials_from_elements_at_0_K_eV": {"Si": -0.39, "As": -0.28}, "in_equilibrium_with": ["solid IrAs₃ from the Materials Project", "solid IrSb₃ from the Materials Project", "solid Ir₃Si₄ from the Materials Project"]}}, "structure": {"cell": {"a": 6.383, "b": 6.344, "c": 6.442, "beta": 113.64}, "sites": [["Ir", "4e", 0.2153, 0.008, 0.204], ["Sb", "4e", 0.3459, 0.6276, 0.1301], ["As", "4e", 0.1524, 0.136, 0.8226]], "relaxed_in": "r²SCAN", "starting_structure": "a calculated one from the Alexandria database"}, "ground_state": {"method": "r²SCAN", "program": "our DFT code", "energy_above_hull_meV_per_atom": 0, "magnetic_order": "none"}, "notes_on_the_results": {"notes": ["Aligned by the mean electrostatic potential, HSE06's valence-band top lies 0.18 eV below r²SCAN's, and its conduction-band bottom 0.14 eV above r²SCAN's, whose gap is 0.95 eV with the supercell's settings. These values leave out spin–orbit coupling, which narrows the ground state's gap by 0.05 eV. Unless it is said below, a deep level stays put while those edges move, so its depth changes by that edge's shift.", "The level (0/−1) is shallow: no deeper state of its hole was found by a search that began in PBEsol, and a hydrogen-like model with a calculated band mass of 0.38 free-electron masses binds it by under 0.01 eV.", "At a charge of −1, it has 3 Ir at 2.41 to 2.44 Å and 1 Sb at 2.64 Å, where As had 3 Ir at 2.46 Å and 1 Sb at 2.66 Å.", "With the Fermi level less than 0.34 eV below the conduction-band bottom its energy is below zero, so it would form until it had pushed the Fermi level back.", "The remaining notes are on the crystal's structure and ground state.", "Without spin–orbit coupling, a narrow gap in r²SCAN of a compound of Sb, Te, Hg or Tl can be too wide as well as too narrow."]}, "run_times": {"this_property": ["Our DFT code, r²SCAN single point (12 atoms, 40 k-points): 13 s on 4 vCPUs (AMD EPYC).", "Our DFT code, HSE06 single point with band energies (12 atoms, 72 k-points, bands at 5 k-points): 4.0 min on 16 vCPUs (AMD EPYC).", "Our DFT code, r²SCAN single point with band energies (12 atoms, 80 k-points, bands at 4 k-points): 13 s on 4 vCPUs (AMD EPYC).", "Our DFT code, r²SCAN DFPT Γ-point phonons, permittivity and Born charges with their ground state (12 atoms, 96 k-points, 490-point k-mesh for the density and further k-points of its own for the field's response): 3.8 min on 16 vCPUs (AMD EPYC).", "pydefect, finite-size charge corrections, 7 runs: 2 to 3 s each on 4 vCPUs (AMD EPYC), summing to 16 s.", "Its runs, timed or not, include those on the perfect crystal, and any on an element, but not those behind its hull of competing phases."]}}